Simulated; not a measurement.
{"formula": "KCl", "space_group": "Fm-3m", "property": "the electronic and static permittivities, Born charges and optical vibrations at Γ", "method": {"name": "the dielectric response, starting from the crystal as relaxed in r²SCAN+D3", "program": "our DFT code", "run_in": "r²SCAN+D3", "as_run": ["Our DFT code calculated the response to a field and the vibrations at Γ by perturbation theory in r²SCAN+D3, for the relaxed crystal."], "by_quantity": ["birefringence: r²SCAN+D3, of the electrons alone, at long wavelengths; in size", "refractive index: r²SCAN+D3, of the electrons alone, at long wavelengths"], "in_general": "Perturbation theory gives the electronic permittivity and, except in most magnets, the Born charges. Where it can't take the ground state's functional, another stands in. Harmonic vibrations give the ions' part. Against measurements, r²SCAN's electronic permittivity was typically 5% off (HSE06's 2%), at worst 31% high or 66% low, and the top frequency 3%. Across 120 crystals, r²SCAN's static permittivity was typically 4% off below 20, and 21% above. Our DFT code gives the electrons' response and force constants. A repeat uses VASP. Our own scripts take slopes where runs give only forces or Berry phases, impose symmetry and sum rules, find the modes, and apply Gonze and Lee's formulas."}, "notes": ["Our DFT code calculated the response to a field and the vibrations at Γ by perturbation theory in r²SCAN+D3, for the relaxed crystal."], "values": {"electronic_permittivity": 2.27, "static_permittivity": 4.5, "refractive_index": 1.508, "birefringence": 0, "lowest_optical_vibration_at_Γ_in_cm⁻¹": 154, "highest_vibration_at_Γ_without_the_longitudinal_shift_in_cm⁻¹": 154, "highest_vibration_at_Γ_with_the_longitudinal_shift_in_cm⁻¹": 217}, "structure": {"cell": {"a": 6.238}, "sites": [["K", "4a", 0, 0, 0], ["Cl", "4b", 0.5, 0.5, 0.5]], "relaxed_in": "r²SCAN+D3", "starting_structure": "a measured one from the Crystallography Open Database"}, "notes_on_the_results": {"notes": ["Electronic permittivity ε∞, with the ions held: 2.27. Well below the gap and above the vibrations, the mean gives a refractive index of 1.508.", "Born charges in e, as means over directions: K +1.11, Cl −1.11.", "Static permittivity, with the ions free and the cell held: 4.53. The ions' part comes from the vibration at 154 cm⁻¹, whose kinetic energy is 52% Cl and 48% K.", "Optical vibrations at Γ, without the longitudinal shift, in cm⁻¹: 154* (×3). Those marked * are infrared-active. With the field that a long polar wave brings, the highest frequency in any direction is 217 cm⁻¹."]}, "run_times": {"this_calculation": ["Our DFT code, r²SCAN+D3 DFPT Γ-point phonons, permittivity and Born charges with their ground state (2 atoms, 5×5×5 k-mesh): 17 s on 4 vCPUs (Intel Xeon)."]}}